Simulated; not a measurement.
{"formula": "Pr2Pd3Ge5", "space_group": "Ibam", "property": "electric field gradients and quadrupole couplings", "method": {"name": "r²SCAN", "program": "our DFT code", "known_error": "In our tests on 74 crystals, 83 quadrupole couplings of various elements lay typically 10% from the measured ones, and within 25% four times in five, though small ones can be far off."}, "notes": ["The gradients are for atoms at rest. Vzz is the tensor's principal value of largest size. A coupling is the size of eQVzz/h, for the isotope's tabulated quadrupole moment Q (Stone, IAEA, INDC(NDS)-0833, 2021). A site's number counts its element's sites in the structure's order.", "In our tests on five metals of lanthanides with 4f in the core, each relaxed in both codes, our DFT code's and VASP's gradients at atoms other than the lanthanide and Pt differed by up to a quarter, and small ones and their asymmetries by more.", "Any hyperfine field from the 4f moments of Pr is left out.", "The remaining notes are on the crystal's structure and ground state.", "Pr is calculated as trivalent, with its 4f electrons held in the core, so their moment and levels are left out. Its PAW file is pslibrary's, regenerated with an added f projector that was set by agreement with VASP."], "caution": "Some of these results are doubtful; see the notes after them.", "values": {"sites": {"Pr": {"Vzz_1e21_V_per_m2": null}, "Pd1": {"Vzz_1e21_V_per_m2": 1.89, "asymmetry": 0.72, "isotope": "105Pd", "quadrupole_coupling_size_MHz": 30.1, "highest_NQR_line_MHz": 8.35}, "Pd2": {"Vzz_1e21_V_per_m2": 1.31, "asymmetry": 0.71, "isotope": "105Pd", "quadrupole_coupling_size_MHz": 20.9, "highest_NQR_line_MHz": 5.8}, "Ge1": {"Vzz_1e21_V_per_m2": -5.87, "asymmetry": 0.67, "Vzz_axis": "along a", "isotope": "73Ge", "quadrupole_coupling_size_MHz": 27.8, "highest_NQR_line_MHz": 4.46}, "Ge2": {"Vzz_1e21_V_per_m2": -8.09, "asymmetry": 0.56, "Vzz_axis": "at 52° to its shortest bond (to Pd)", "isotope": "73Ge", "quadrupole_coupling_size_MHz": 38.4, "highest_NQR_line_MHz": 6.23}, "Ge3": {"Vzz_1e21_V_per_m2": -7.96, "asymmetry": 0.39, "Vzz_axis": "at 40° to its shortest bond (to Pd)", "isotope": "73Ge", "quadrupole_coupling_size_MHz": 37.7, "highest_NQR_line_MHz": 6.2}}}, "structure": {"cell": {"a": 10.199, "b": 12.123, "c": 6.225}, "sites": [["Pr", "8j", 0.2331, 0.3706, 0], ["Pd", "4a", 0, 0, 0.25], ["Pd", "8j", 0.1084, 0.6394, 0], ["Ge", "4b", 0.5, 0, 0.25], ["Ge", "8g", 0, 0.2258, 0.25], ["Ge", "8j", 0.154, 0.1072, 0]], "relaxed_in": "r²SCAN", "starting_structure": "a calculated one from the Open Quantum Materials Database"}, "ground_state": {"method": "r²SCAN", "program": "our DFT code", "energy_above_hull_meV_per_atom": 0, "magnetic_order_without_4f_moments": "none"}, "notes_on_the_results": {"notes": ["In 10²¹ V/m², Vzz comes out as −3.38 (asymmetry 0.11) at Pr. That isn't given as a value, since the 4f electrons are frozen as a round shell, which leaves out their own gradient.", "By Löwdin's projections, Ge1's p orbital along the axis of Vzz holds 1.05 electrons, and the two across it 0.92 each on average; Ge2's p orbital along the axis of Vzz holds 1.04 electrons, and the two across it 0.87 each on average; Ge3's p orbital along the axis of Vzz holds 1.09 electrons, and the two across it 0.90 each on average. These counts move charge from anions to cations, so they compare only between sites with like neighbours, and to about 0.03 electron. In our tests an imbalance of under 0.2 electron followed the gradient poorly.", "The gradient at Pd1 and Pd2 is what is left of large parts that cancel. In our repeats of gradients over 0.3 × 10²¹ V/m² that passed our other checks, our DFT code's and VASP's sizes differed by over a quarter at 3 of 36 sites of Pd and 12 of 55 of Pt.", "At Pd1 and Pd2, a coarser mesh of k-points may change the gradient by up to a quarter, or by 0.04 × 10²¹ V/m² where it is small."]}, "run_times": {"this_property": ["Our DFT code, r²SCAN single point with electric field gradients, 2 runs (20 atoms): 26 s (256 k-points) and 44 s (540 k-points) on 16 vCPUs (AMD EPYC).", "Our DFT code, r²SCAN single point (20 atoms, 256 k-points): 36 s on 16 vCPUs (AMD EPYC).", "Together these used 28 vCPU-minutes."]}}